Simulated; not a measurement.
{"material": "amorphous SiO₂/largely crystalline HfO₂ with an oxide layer of 75% La and 25% P", "family": "dipole layers between amorphous silica and largely crystalline hafnia", "design": {"dopant": "La", "codopant": "P", "share": 25}, "added_cations_1e14_per_cm2": {"La": 5.44, "P": 1.81}, "method": "Learned potentials made this structure. NEP89 quenched the two films, and PET-MAD relaxed them, and then, with every mass set to 25 u, melted the middle of the stack at 5000 K, held it at 3200 K for 4.5 ps, cooled it to 1400 K in 9 ps and then to 100 K, and relaxed it. r²SCAN at 500 eV (PAW, Γ point, dipole correction) then relaxed it for up to 12 steps, towards 0.12 eV/Å. Atoms tagged 0 stayed where the potentials put them, and those tagged 2 moved as one body. The undoped stacks' and crystalline oxides' values were calculated beforehand in the DFT code, with the same PAW files. A threshold shift is the vacuum step of a blank, which is the same stack with a layer of HfO₂, less this stack's. In trials with P alone, no chain of bonds joined the silica to the hafnia in 3 of 16 cells. The shift of such a cell is that of two separate faces with the oxide between them, and not of a bonded gate stack.", "check_against_measurements": "This method missed its check: for six elements, differences between mean shifts were 0.32 V off, where 0.25 was allowed and predicting no change gives 0.44. That supports a large change's direction, and not its size. The other quantities are unchecked. No measured shift was compared for P.", "limits": "There is no silicon channel, gate metal or fixed charge, and the layer was put at the interface by hand. The potentials have no explicit long-range electrostatics. PET-MAD's energies favour large dipoles more than r²SCAN's do, so it probably exaggerates differences between layers. The slab's free faces can set its gap. The melt's height is fixed by an assumed volume for each oxide, which the added thickness mostly repeats.", "note": "This is one small glass. Its step scatters from glass to glass by 0.6 to 1.2 V, depending on the layer, so only the mean of many is a prediction. A state's shares are as the DFT code divides it among the atoms, and another division would give other shares.", "zero_of_the_shifts": "The blank only adds HfO₂ to HfO₂, which should shift nothing, yet its vacuum step lies 0.26 ± 0.05 V from that of the stack with no layer, for an unknown cause. So the zero of these shifts is unsure by about that much, and those from the blank were mostly more negative than the measured ones.", "threshold_shift_of_all_cells_V": {"mean": -0.515, "standard_error": 0.074, "cells": 128, "mean_from_the_stack_with_no_layer": -0.25}, "r2SCAN": {"vacuum_step_hafnia_less_silica_eV": -2.243, "slab_gap_eV": 3.709, "highest_filled_state_shares": {"Si": 0.03, "O": 0.94, "Hf": 0.0, "La": 0.03, "P": 0.0}, "lowest_empty_state_shares": {"Si": 0.0, "O": 0.39, "Hf": 0.61, "La": 0.0, "P": 0.0}, "threshold_shift_V": 0.448, "largest_force_left_eV_per_angstrom": 0.06, "dopants": {"La": {"effective_coordination_number": 4.92, "oxygen_bond_angstrom": 2.4, "share_of_its_oxygens_on_Si": 0.48, "share_of_its_oxygens_on_Hf": 0.45}, "P": {"effective_coordination_number": 3.96, "oxygen_bond_angstrom": 1.543, "share_of_its_oxygens_on_Si": 0.12, "share_of_its_oxygens_on_Hf": 0.5}}, "Si_O_Si_bridges": 43, "oxygens_on_one_Si": 11, "O_O_bonds": 0}, "structure_from_the_learned_potentials": {"cell_angstrom": [10.5, 10.5, 30.0], "elements": "Si O O Si O O Si O O O O O O O O O O O Si Si O Si O O O O Si Si O O Si O O Si Si O Si O Si Si O O O O Si Si O O O O O O O Si Si O O O Si Si Si O O Si O O O Si O O O Si O O O O Hf O O O O Hf O O O O Hf O O O O O O Hf O Hf O O Hf O O O O Hf Hf Hf Hf Hf O Hf Hf Hf Hf O Hf Hf Hf O Hf O O O O Hf O Hf O O O O O O O O O O Hf O O Hf O Hf O O La O La O O La O O La O La O O O O P O P O La O O", "tags": "0010011010001101100100001001101110110010011110000110110111001001011101011112112111121122221212222122122211212111212211221112211122121222112221121111111111111111111111", "positions_angstrom": [[9.808, 4.388, 6.213], [6.827, 3.411, 8.007], [8.462, 4.197, 13.144], [0.954, 9.727, 6.661], [6.502, 7.398, 5.665], [5.171, 6.893, 9.931], [2.924, 4.453, 9.31], [2.878, 5.903, 8.569], [7.955, 7.162, 10.046], [0.759, 0.532, 5.675], [5.803, 4.938, 6.217], [9.678, 7.114, 7.669], [6.494, 6.492, 12.083], [6.294, 1.995, 9.974], [9.866, 4.404, 7.828], [3.032, 8.208, 9.599], [0.862, 5.341, 18.936], [4.779, 7.23, 7.502], [6.358, 0.833, 6.649], [9.132, 3.251, 12.012], [8.28, 4.0, 5.819], [10.03, 7.358, 6.106], [0.396, 3.266, 5.721], [7.738, 0.859, 7.548], [6.428, 4.653, 10.231], [0.888, 8.255, 5.98], [6.811, 3.658, 6.411], [1.211, 2.677, 13.735], [6.762, 10.274, 11.263], [4.859, 0.7, 7.365], [0.003, 4.503, 9.375], [6.914, 8.507, 14.42], [2.433, 3.606, 13.192], [3.263, 0.778, 7.799], [5.893, 3.414, 9.303], [1.672, 0.956, 11.63], [3.914, 7.117, 8.845], [10.159, 9.804, 7.683], [7.486, 1.066, 10.667], [6.037, 6.415, 6.86], [4.265, 3.652, 8.826], [4.886, 4.42, 12.857], [8.13, 1.983, 11.835], [1.49, 3.726, 9.188], [6.578, 6.264, 10.443], [0.844, 1.93, 6.526], [7.196, 6.24, 8.019], [6.655, 10.052, 5.668], [10.175, 5.834, 5.539], [3.953, 2.394, 11.406], [0.344, 5.942, 10.016], [2.39, 1.992, 7.089], [8.384, 6.313, 15.453], [3.15, 1.027, 11.01], [7.415, 8.677, 6.062], [0.0, 2.738, 12.721], [9.536, 3.747, 10.482], [3.27, 0.841, 9.423], [9.21, 0.554, 8.195], [8.287, 7.394, 8.437], [3.595, 3.79, 12.112], [6.299, 2.237, 5.804], [8.869, 8.301, 5.418], [2.06, 10.334, 12.943], [10.222, 1.77, 7.725], [3.108, 4.82, 10.931], [1.196, 9.063, 12.462], [5.262, 5.986, 13.091], [7.6, 8.695, 7.704], [8.789, 0.587, 9.75], [2.43, 9.941, 7.329], [7.036, 7.188, 15.304], [6.001, 4.707, 17.064], [4.52, 5.542, 19.016], [6.227, 5.371, 20.919], [6.249, 9.003, 24.571], [6.248, 4.329, 19.005], [9.162, 9.657, 17.114], [2.751, 9.006, 24.573], [9.871, 2.676, 20.539], [7.945, 9.921, 19.485], [9.906, 9.494, 19.096], [2.706, 2.734, 20.716], [4.496, 6.6, 22.569], [9.728, 5.437, 20.924], [4.148, 7.886, 18.468], [4.494, 2.602, 24.145], [9.747, 6.564, 24.53], [0.997, 9.325, 22.76], [2.747, 3.751, 24.582], [8.009, 5.568, 18.972], [6.245, 1.31, 24.516], [2.692, 5.451, 20.835], [2.748, 10.44, 23.039], [0.99, 1.355, 22.56], [6.249, 10.441, 23.043], [4.493, 1.35, 22.559], [9.312, 1.242, 18.31], [9.749, 10.444, 23.046], [9.749, 9.008, 24.578], [9.583, 7.912, 20.379], [4.498, 9.323, 22.754], [7.998, 1.354, 22.563], [4.499, 7.856, 24.149], [1.066, 1.595, 20.4], [8.156, 1.261, 20.374], [0.995, 2.602, 24.15], [2.786, 4.177, 19.191], [6.242, 3.751, 24.572], [0.921, 6.778, 20.399], [7.902, 6.79, 20.538], [9.563, 4.157, 19.169], [8.0, 7.857, 24.15], [6.231, 7.899, 20.24], [6.246, 5.191, 23.049], [2.746, 5.192, 23.055], [4.461, 6.922, 20.471], [0.912, 3.316, 15.208], [0.998, 7.859, 24.155], [9.746, 1.312, 24.52], [2.724, 7.986, 20.634], [2.711, 0.142, 20.873], [4.251, 0.145, 18.832], [9.748, 5.194, 23.056], [8.001, 6.603, 22.568], [2.691, 9.301, 19.035], [9.931, 0.15, 20.879], [6.214, 0.735, 20.869], [7.998, 4.077, 22.763], [8.002, 9.325, 22.757], [0.96, 8.102, 18.782], [2.748, 6.564, 24.526], [9.538, 4.16, 17.157], [2.743, 1.309, 24.511], [0.997, 4.078, 22.768], [6.251, 6.561, 24.52], [4.581, 6.266, 17.046], [1.122, 0.182, 18.854], [4.493, 4.074, 22.758], [7.996, 2.605, 24.15], [9.745, 3.754, 24.582], [4.351, 1.41, 20.415], [4.666, 3.013, 19.194], [0.994, 6.605, 22.572], [7.918, 4.095, 15.328], [1.268, 7.736, 15.479], [1.067, 1.414, 16.669], [3.72, 7.632, 15.786], [2.916, 5.034, 17.145], [0.762, 5.525, 16.38], [9.307, 1.366, 15.839], [5.913, 6.038, 14.621], [5.614, 9.004, 12.616], [1.651, 1.101, 14.086], [1.782, 7.267, 11.242], [6.343, 7.441, 16.786], [1.348, 2.81, 18.573], [4.068, 7.012, 12.798], [7.133, 0.755, 16.997], [2.523, 8.591, 15.578], [3.663, 10.374, 12.128], [8.641, 0.641, 17.004], [2.436, 9.59, 16.788], [6.136, 9.378, 18.17], [7.635, 2.97, 19.398], [2.866, 9.451, 14.328]]}, "structure_after_r2SCAN": {"cell_angstrom": [10.5, 10.5, 30.0], "elements": "Si O O Si O O Si O O O O O O O O O O O Si Si O Si O O O O Si Si O O Si O O Si Si O Si O Si Si O O O O Si Si O O O O O O O Si Si O O O Si Si Si O O Si O O O Si O O O Si O O O O Hf O O O O Hf O O O O Hf O O O O O O Hf O Hf O O Hf O O O O Hf Hf Hf Hf Hf O Hf Hf Hf Hf O Hf Hf Hf O Hf O O O O Hf O Hf O O O O O O O O O O Hf O O Hf O Hf O O La O La O O La O O La O La O O O O P O P O La O O", "tags": "0010011010001101100100001001101110110010011110000110110111001001011101011112112111121122221212222122122211212111212211221112211122121222112221121111111111111111111111", "positions_angstrom": [[9.808, 4.388, 6.213], [6.827, 3.411, 8.007], [8.397, 4.258, 12.988], [0.954, 9.727, 6.661], [6.502, 7.398, 5.665], [5.167, 6.88, 9.918], [2.91, 4.449, 9.295], [2.878, 5.903, 8.569], [7.948, 7.174, 10.04], [0.759, 0.532, 5.675], [5.803, 4.938, 6.217], [9.678, 7.114, 7.669], [6.454, 6.522, 12.057], [6.314, 2.008, 9.982], [9.866, 4.404, 7.828], [3.043, 8.223, 9.581], [0.33, 5.177, 18.49], [4.779, 7.23, 7.502], [6.358, 0.833, 6.649], [9.091, 3.321, 11.87], [8.28, 4.0, 5.819], [10.03, 7.358, 6.106], [0.396, 3.266, 5.721], [7.738, 0.859, 7.548], [6.426, 4.656, 10.236], [0.888, 8.255, 5.98], [6.811, 3.658, 6.411], [1.138, 2.711, 13.561], [6.736, 10.306, 11.292], [4.859, 0.7, 7.365], [-0.006, 4.503, 9.342], [6.635, 8.499, 14.496], [2.506, 3.522, 13.232], [3.263, 0.778, 7.799], [5.897, 3.418, 9.302], [1.619, 1.088, 11.472], [3.914, 7.117, 8.845], [10.159, 9.804, 7.683], [7.495, 1.067, 10.665], [6.037, 6.415, 6.86], [4.265, 3.652, 8.826], [4.896, 4.402, 12.777], [8.176, 1.978, 11.822], [1.477, 3.72, 9.166], [6.579, 6.269, 10.415], [0.844, 1.93, 6.526], [7.196, 6.24, 8.019], [6.655, 10.052, 5.668], [10.175, 5.834, 5.539], [3.997, 2.37, 11.389], [0.326, 5.926, 10.005], [2.39, 1.992, 7.089], [8.161, 6.252, 15.354], [3.129, 1.068, 10.945], [7.415, 8.677, 6.062], [0.076, 2.996, 12.432], [9.396, 3.777, 10.327], [3.31, 0.853, 9.392], [9.21, 0.554, 8.195], [8.287, 7.394, 8.437], [3.59, 3.756, 12.078], [6.299, 2.237, 5.804], [8.869, 8.301, 5.418], [1.863, 10.373, 12.714], [10.222, 1.77, 7.725], [3.061, 4.777, 10.925], [0.948, 9.179, 12.175], [5.168, 5.996, 12.953], [7.6, 8.695, 7.704], [8.779, 0.553, 9.75], [2.43, 9.941, 7.329], [6.804, 7.114, 15.27], [5.507, 4.47, 16.641], [4.055, 5.397, 18.582], [5.721, 5.223, 20.471], [5.722, 8.852, 24.094], [5.739, 4.157, 18.583], [8.75, 9.62, 16.574], [2.223, 8.855, 24.096], [9.354, 2.503, 20.098], [7.425, 9.766, 18.952], [9.377, 9.341, 18.592], [2.191, 2.597, 20.288], [3.968, 6.449, 22.091], [9.208, 5.288, 20.472], [3.623, 7.751, 18.075], [3.966, 2.451, 23.668], [9.22, 6.413, 24.052], [0.47, 9.174, 22.282], [2.22, 3.6, 24.105], [7.492, 5.379, 18.532], [5.718, 1.158, 24.038], [2.18, 5.306, 20.36], [2.22, 10.289, 22.562], [0.462, 1.204, 22.082], [5.722, 10.29, 22.565], [3.966, 1.199, 22.082], [8.767, 1.144, 17.843], [9.221, 10.293, 22.568], [9.222, 8.857, 24.1], [9.042, 7.751, 19.862], [3.971, 9.172, 22.276], [7.47, 1.202, 22.086], [3.972, 7.705, 23.672], [0.556, 1.444, 19.942], [7.632, 1.084, 19.899], [0.468, 2.451, 23.672], [2.294, 4.037, 18.735], [5.715, 3.6, 24.095], [0.382, 6.627, 19.924], [7.356, 6.651, 20.058], [9.036, 3.987, 18.749], [7.473, 7.706, 23.673], [5.701, 7.774, 19.824], [5.718, 5.04, 22.571], [2.219, 5.041, 22.578], [3.931, 6.799, 20.006], [0.66, 3.282, 15.0], [0.471, 7.708, 23.677], [9.218, 1.161, 24.043], [2.159, 7.836, 20.194], [2.183, -0.006, 20.415], [3.664, 0.037, 18.352], [9.22, 5.043, 22.579], [7.473, 6.452, 22.09], [2.153, 9.139, 18.587], [9.399, -0.025, 20.394], [5.681, 0.557, 20.373], [7.471, 3.926, 22.285], [7.474, 9.174, 22.28], [0.43, 7.926, 18.279], [2.22, 6.412, 24.048], [9.058, 3.952, 16.755], [2.216, 1.158, 24.033], [0.469, 3.927, 22.29], [5.723, 6.41, 24.043], [4.156, 6.099, 16.622], [0.58, 0.021, 18.404], [3.966, 3.923, 22.28], [7.468, 2.454, 23.672], [9.218, 3.602, 24.104], [3.816, 1.266, 19.942], [4.137, 2.867, 18.741], [0.466, 6.454, 22.094], [7.481, 3.938, 15.014], [1.101, 7.515, 14.899], [0.516, 1.285, 16.271], [3.518, 7.66, 15.46], [2.438, 5.017, 16.733], [0.208, 5.52, 16.0], [8.733, 1.365, 15.368], [5.694, 6.028, 14.52], [5.5, 9.042, 12.555], [1.41, 1.092, 13.889], [1.718, 7.303, 11.198], [6.031, 7.215, 16.729], [0.878, 2.644, 18.15], [3.963, 6.988, 12.648], [6.612, 0.63, 16.512], [2.24, 8.48, 15.184], [3.527, 10.36, 12.008], [8.119, 0.563, 16.513], [1.923, 9.407, 16.397], [5.557, 9.3, 17.7], [7.106, 2.794, 18.983], [2.634, 9.431, 14.035]]}, "run_times": ["melt and quench of 2 cells with the learned potential PET-MAD, 64 runs (166 atoms): 2,518 to 6,995 s each on 4 vCPUs (AMD EPYC, Intel Xeon).", "r²SCAN relaxation, 128 runs (166 atoms): 120 to 967 s each on 16 vCPUs (AMD EPYC, Intel Xeon).", "HSE06 single point, 4 runs (166 atoms): 465 to 1,938 s each on 16 vCPUs (AMD EPYC, Intel Xeon)."]}